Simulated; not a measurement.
{"formula": "Pb2CoTeO6", "space_group": "R-3", "property": "effective masses", "method": {"name": "r²SCAN+U without spin–orbit coupling or phonons, as the bare bands' conductivity masses, averaged over each edge's carriers at 300 K", "program": "The DFT code and BoltzTraP2 26.3.1"}, "notes": ["A carrier's mass is the harmonic mean over directions.", "The distance to the next band is the least at one k-point, among the states within 0.1 eV of the edge.", "The masses are averaged over magnetic domains.", "The moments are held in their order, which a real crystal may have lost at 300 K. Another order, even of nearly the same energy, can halve or double a heavy mass.", "These masses can depend strongly on the U, and with the same U two codes differed by a quarter in one of our tests. Real carriers in such a crystal may hop as small polarons, which are left out.", "The remaining notes are on the crystal's structure and ground state.", "In our tests on oxides, the gap in r²SCAN with a U missed measured ones by 0.5 eV on average, and was about as often too wide as too narrow.", "r²SCAN+U can choose the wrong magnetic order, or give one to a crystal that really has none."], "caution": "Some of these results are doubtful; see the notes after them.", "values": {"electron_mass_mₑ": 0.64, "electron_masses_by_direction_mₑ": {"in the ab plane": 0.74, "along c": 0.51}, "electron_density_of_states_mass_mₑ": 0.64, "effective_density_of_conduction_states_at_300_K_per_cm3": 1.3e+19, "distance_to_the_next_conduction_band_of_its_spin_eV": 0.69, "hole_mass_mₑ": 3.0, "hole_masses_by_direction_mₑ": {"in the ab plane": 2.8, "along c": 3.7}, "hole_density_of_states_mass_mₑ": 6.7, "effective_density_of_valence_states_at_300_K_per_cm3": 4.4e+20, "distance_to_the_next_valence_band_of_its_spin_eV": 0.01}, "structure": {"cell": {"a": 5.706, "c": 13.754}, "sites": [["Pb", "6c", 0, 0, 0.2529], ["Co", "3a", 0, 0, 0], ["Te", "3b", 0, 0, 0.5], ["O", "18f", 0.0192, 0.4615, 0.2481]], "relaxed_in": "r²SCAN+U (U = 2.3 eV on Co)", "starting_structure": "a calculated one from the Materials Project"}, "ground_state": {"method": "r²SCAN+U", "program": "dft", "energy_above_hull_meV_per_atom": 28, "magnetic_order": "antiferromagnetic"}, "notes_on_the_results": {"notes": ["The magnetic cell is twice as large as the crystal's primitive cell. That folds the bands, so the next band can be the same one, brought from another wavevector.", "The remaining notes are on the crystal's structure and ground state.", "In its magnetic order, a distortion shifts atoms by up to 0.01 Å, which is averaged out in the structure that is given."], "on_the_method": {"known_error": "We have no test on magnets or on bands as narrow as its holes', whose masses depend strongly on the functional and the U, and whose real carriers often hop as small polarons."}}, "run_times": {"this_property": ["r²SCAN+U single point with band energies, 6 runs (20 atoms, 162 k-points, spin-polarised): from 20 s (bands at 1 k-point) to 67 s (bands at 320 k-points) on 16 vCPUs (AMD EPYC), summing to 5.0 min.", "BoltzTraP2, band interpolation and Boltzmann transport (20 atoms, 10 bands, 620 irreducible k-points): 13 s on 4 vCPUs (AMD EPYC).", "Together these used 81 vCPU-minutes."]}}